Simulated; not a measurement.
{"formula": "ZrO2", "space_group": "Pca2_1", "property": "point defect", "of": {"defect": "interstitial Cu"}, "method": {"name": "r²SCAN supercell at one k-point, searched from several starting structures in PBEsol, relaxed in VASP, given its energies by single points in our DFT code, corrected for its size, and set against HSE06's band edges, with VASP's changes of energy in a larger supercell of 192 atoms", "program": "VASP 6.6.1 for the supercells' structures, with our DFT code for their energies, our DFT code for the band edges and the permittivity, and pydefect 0.10.1 for the correction", "known_error": "Twenty-nine levels of Ti to Cu, nearly all in tetrahedral semiconductors, were 0.2 eV from measured ones on average, but both in gaps of over 3.5 eV were 0.8 too high; formation energies were 0.5 eV off for Schottky and Frenkel pairs, nearly all in halides, and a like calculation of neutral oxygen vacancies was 0.8 eV off; those tests had no larger supercell. All those tests but the oxygen vacancies' had VASP's energies for the supercells, and not our DFT code's. The cells weren't relaxed again in our DFT code, which would usually change the energies only slightly. A capture's relaxation and emission peak are more sensitive to that."}, "notes": ["Charges from +3 to −3 were calculated, in a supercell of 96 atoms whose images lie 10.6 Å apart. There, at one mean-value k-point, away from Γ, VASP relaxed 36 defect structures with PBEsol, and then, with r²SCAN, the best at each charge that the defect held. A relaxation stops, often at its first step in the second functional, once it is predicted to gain under 4 meV more in the first or 8 meV in the second, and that gain is counted. One that runs out of steps may have up to 50 meV left. The size correction (after Kumagai and Oba) uses a static permittivity of 22 to 28 by axis.", "Where Cu has a partly filled d or f shell, its levels are less sure, since r²SCAN misplaces such a shell.", "A charge more negative than −1 would be unusual for this defect, and isn't counted. Its last electrons may be trapped on the host's atoms beside it. Whether a charge more negative than −1 is stable isn't known, since that turns on an energy that this method can't give.", "The remaining notes are on the crystal's structure and ground state.", "The gap in r²SCAN is typically 20 to 30% too narrow, by our tests."], "caution": "Some of these results are doubtful; see the notes after them.", "values": {"host_band_gap_eV": 5.5, "stable_charges": [3, 2, 1, -1], "further_charges_may_be_stable": true, "transition_levels": [{"charges": "+3/+2", "above_valence_band_eV": 0.89, "below_conduction_band_eV": 4.61}, {"charges": "+2/+1", "above_valence_band_eV": 2.07, "below_conduction_band_eV": 3.42}, {"charges": "+1/-1", "above_valence_band_eV": 4.42, "below_conduction_band_eV": 1.08}], "formation_energy_with_fermi_level_at_valence_band_top_eV": {"+3": -2.68, "+2": -1.79, "+1": 0.28, "0": 4.97, "-1": 9.12}, "formation_energy_with_fermi_level_in_mid_gap_eV": 3.03, "growth_for_these_energies": {"favours_the_defect": "most", "chemical_potentials_from_elements_at_0_K_eV": {"Cu": 0.0}, "in_equilibrium_with": ["elemental Cu"]}, "unpaired_electrons": {"+3": 0, "+2": 1, "+1": 0, "-1": 0}, "capture_of_a_carrier": {"charge_before": 2, "captures": "electron", "zero_phonon_line_eV": 3.42, "relaxation_energy_eV": 1.12, "mean_phonon_energy_meV": null, "huang_rhys_factor": null, "classical_barrier_to_nonradiative_capture_eV": null, "emission_peak_if_radiative_eV": 2.3, "emission_width_at_300_K_eV": 0.69}}, "structure": {"cell": {"a": 5.287, "b": 5.073, "c": 5.098}, "sites": [["Zr", "4a", 0.0306, 0.2336, 0], ["O", "4a", 0.1342, 0.4323, 0.3582], ["O", "4a", 0.2294, 0.9637, 0.7512]], "relaxed_in": "r²SCAN", "starting_structure": "a calculated one from the Materials Project"}, "ground_state": {"method": "r²SCAN", "program": "our DFT code", "energy_above_hull_meV_per_atom": 17, "magnetic_order": "none"}, "notes_on_the_results": {"notes": ["Aligned by the mean electrostatic potential, HSE06's valence-band top lies 0.73 eV below r²SCAN's, and its conduction-band bottom 0.38 eV above r²SCAN's, whose gap is 4.39 eV with the supercell's settings. Unless it is said below, a deep level stays put while those edges move, so its depth changes by that edge's shift.", "The formation energies and levels are from single points in our DFT code with r²SCAN, at the same k-point, on the structures that VASP relaxed: the perfect cell's and the defect's at charges of +3, +2, +1, 0, −1, −2 and −3. The elements' energies are our DFT code's too, as the chemical potentials are. The structures, the spins, the orbitals that decide which states count, the changes in the larger supercell and the relaxation that follows a capture are VASP's. So are r²SCAN's own gap and band edges above, and the energy by which the perfect crystal traps a carrier, which therefore compares only roughly with the energies here.", "With r²SCAN, VASP also relaxed the states that are stable or nearly so in a larger supercell, of 192 atoms whose images lie 14.4 Å apart, and corrected them likewise. That changed their energies by +0.12 eV at +3, +0.04 eV at +2, −0.01 eV at +1, −0.01 eV at 0, −0.02 eV at −1, −0.01 eV at −2 and −0.03 eV at −3. The results include those changes, while the structures, the relaxation that follows a capture and any other state's energy are the first cell's. Counting from the valence-band top, the first cell alone gave (+3/+2) at 0.97 eV; (+2/+1) at 2.12 eV; (+1/−1) at 4.42 eV; (−1/−2) at 5.03 eV; (−2/−3) at 5.11 eV. Not all of that is settled.", "The level (+1/−1) takes more than one electron at once (negative U), and there the charge 0 lies 0.27 eV higher.", "At a charge of +1, it has 5 O at 1.87 to 2.16 Å. At a charge of +2, with one unpaired electron and 54% of the atoms' spin on one Cu, it has 5 O at 1.86 to 2.18 Å. At a charge of +3, it has 5 O at 1.81 to 2.21 Å. At a charge of −1, it has 4 O at 2.01 to 2.40 Å, and one O atom has moved 0.8 Å away from it. At a charge of −2, with one unpaired electron and 47% of the atoms' spin on two Zr, it has 4 O at 2.02 to 2.40 Å, and one O atom has moved 0.8 Å away from it.", "At a charge of +2 the defect can capture an electron from the conduction-band bottom, which frees 3.42 eV. The atoms then move, and give 1.12 eV to phonons, so the emission peaks at 2.30 eV. Of that relaxation, 0.28 eV is the correction for the cell's size, mostly for the ions' polarisation beyond it. The motion and its forces are only those within the cell. By the forces that set off that motion, the phonons' mean energy is 64 meV, and so the Huang–Rhys factor is 18. That makes the band 0.63 eV wide at half its height in the cold, and 0.69 eV at 300 K. The two states' parabolas cross 1.2 eV up, which is the classical barrier to capture without light. Any error in HSE06's gap passes into these energies. The atoms' path between the two charges isn't known, so the phonons' energy, the Huang–Rhys factor and the barrier can't be trusted. This isn't the light of a transition within Cu's own d or f shells, which wasn't calculated. The electron is taken from its band's edge, though by this method it first traps itself in this crystal, by perhaps 0.28 eV, which would lower the zero-phonon line by as much. In our tests in GaN, this method's emission peaks were 0.15 to 0.9 eV too low.", "These numbers aren't settled, and are only for information. With the Fermi level at the valence-band top, the formation energy came out at 14.15 eV at a charge of −2 and 19.24 eV at −3. Counted from the valence-band top, the runs put the level (−1/−2) at 5.04 eV and the level (−2/−3) at 5.09 eV.", "With the Fermi level less than 0.89 eV above the valence-band top its energy is below zero, so it would form until it had pushed the Fermi level back.", "No charge more positive than +3 was calculated, though it may reach one, so a level may be missing, and the formation energy too high. Each charge's spin was chosen at a k-point that splits degenerate levels, and in PBEsol unless another came close there, so a higher one may be the true one. Only its likeliest places were calculated, so a lower one may have been missed. Only the nearest neighbours are listed, so longer bonds may be left out. HSE06 often makes so wide a gap too narrow, by a few tenths of an eV or, in the widest, by over 2 eV, so levels may lie further from one edge or both than is given, and one just inside the true gap may be missed. The edges' error also passes into the formation energies of charged states, and of those with a shallow or localised carrier.", "The functionals r²SCAN and HSE06 agree that this defect can turn positive (a donor level) or negative (an acceptor level), and that it is stable at a charge of +3, +2, +1 and −1. A level counts here however deep it is, and needn't dope the crystal. Further charges may be stable in each. Of the levels that can be compared, (+3/+2) differs most: r²SCAN and HSE06 put it 16% and 7% of the way up their gaps, and differ by 9% of the gap. These results aren't independent: the hybrid starts from r²SCAN's structures and spins and tries no other charge, and r²SCAN takes HSE06's band edges. The defect wasn't calculated in DD-RSH-CAM. The programs differ too, since r²SCAN's energies are our DFT code's and a hybrid's are VASP's, which can account for part of any disagreement. In r²SCAN, the two programs put this defect's levels up to 0.08 eV apart, or 1.4% of the gap.", "The remaining notes are on the crystal's structure and ground state.", "The crystal lies 17 meV per atom above another structure of this formula, a measured one (COD 2300296) in space group P2_1/c."]}, "run_times": {"this_property": ["Our DFT code, r²SCAN single point, 9 runs: from 4 s (12 atoms, 72 k-points) to 4.4 min (97 atoms, 1 k-point, spin-polarised) on 4 vCPUs, summing to 12 min.", "Our DFT code, HSE06 single point with band energies (12 atoms, 36 k-points, bands at 8 k-points): 55 s on 16 vCPUs (Intel Xeon).", "Our DFT code, r²SCAN single point with band energies (12 atoms, 128 k-points, bands at 4 k-points): 6 s on 4 vCPUs (AMD EPYC).", "Our DFT code, r²SCAN DFPT Γ-point phonons, permittivity and Born charges with their ground state (12 atoms, 72 k-points, further k-points of its own for the field's response): 13 s on 16 vCPUs (AMD EPYC).", "pydefect, finite-size charge corrections, 46 runs: 2 to 3 s each on 4 vCPUs (AMD EPYC), summing to 2.1 min.", "Its runs, timed or not, include those on the perfect crystal, and any on an element, but not those behind its hull of competing phases."]}}